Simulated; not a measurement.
{"formula": "HfCoPt6", "space_group": "P4/mmm", "property": "relaxed structure and formation energy", "method": {"name": "r²SCAN", "program": "our DFT code", "known_error": "On magnetic metals in our tests, it missed measured formation enthalpies by 0.08 eV per atom and volumes by 2% on average. Its competing phases and elements may have used any of our builds. Put on one zero, their energies agreed within 0.13 meV per atom in nine of ten, but about one magnetic run in fifty ended in another state."}, "notes": ["A learned potential took the relaxation's first steps, and DFT finished it. No distortion of lower symmetry was looked for, except any that an order of spins or orbitals brings, so the crystal may be unstable against one.", "The values with spin–orbit coupling rest on a further run, with no atom moved and the spins started along c. All the others leave it out. In our tests on six compounds, our DFT code and VASP differed by 0.01 eV per atom on average in the coupling's effect on the formation energy.", "The hull is built from a list of measured and predicted phases of these elements, in the same method. Most of those were relaxed by a learned potential and then loosely by DFT, which in a few left the potential's cell as it was.", "In our tests the cohesive energies of 22 transition metals missed by 0.4 eV per atom on average, and a compound carries its elements' errors in proportion.", "The states at the Fermi level are averaged over about 0.1 eV.", "A label such as Pt1 counts that element's sites, in the structure's order.", "The formation energy is relative to hcp Hf, ferromagnetic fcc Co (lower in r²SCAN than its usual form) and fcc Pt.", "Our list of phases has no other structure of this formula, so none was compared.", "r²SCAN puts the magnetic metals Cr, Fe and Co too low in energy beside many of their compounds, so one that has been made can seem unstable, most of all where that element is among its competing phases. In our tests, the formation energies of CoSb, Co₂P, Zr₂Co, HfCo₂, FeGe, FeSi and Cr₃Si lay about 0.1 to 0.2 eV per atom above measured ones, but those of Pt's alloys with Cr or Fe (CrPt₃, FePt, FePt₃ and Fe₃Pt) lay about as far below.", "r²SCAN can give a metal moments that are too large, or that the real one lacks, and can choose the wrong order."], "structure": {"cell": {"a": 5.591, "c": 3.928}, "sites": [["Hf", "1a", 0, 0, 0], ["Co", "1c", 0.5, 0.5, 0], ["Pt", "2f", 0, 0.5, 0], ["Pt", "4k", 0.2533, 0.2533, 0.5]], "relaxed_in": "r²SCAN", "before_relaxation": {"source": "a calculated one from the Alexandria database", "space_group": "P4/mmm", "cell": {"a": 5.621, "c": 3.951}, "sites": [["Hf", "1a", 0, 0, 0], ["Co", "1c", 0.5, 0.5, 0], ["Pt", "2f", 0, 0.5, 0], ["Pt", "4k", 0.2538, 0.2538, 0.5]]}}, "values": {"formation_energy_eV_per_atom": -0.634, "energy_above_hull_meV_per_atom": 9, "cohesive_energy_eV_per_atom": 6.28, "band_gap_eV": 0.0, "states_at_fermi_level_per_eV_per_atom": 0.74, "unenhanced_sommerfeld_coefficient_mJ_per_K2_per_mol_of_atoms": 1.75, "density_g_per_cm3": 19.04, "volume_Å3_per_atom": 15.35, "magnetic_order": "ferromagnetic", "kind_of_order_is_decided_in_this_method": true, "net_moment_μB_per_formula_unit": 3.21, "formation_energy_with_spin_orbit_eV_per_atom": -0.611, "band_gap_with_spin_orbit_eV": 0.0, "states_at_fermi_level_with_spin_orbit_per_eV_per_atom": 0.74, "dimensions_of_bonding": 3, "is_polar": false, "nearest_neighbours_Å": {"Pt–Pt": 2.76, "Co–Pt": 2.77, "Hf–Pt": 2.8}, "neighbours": {"Hf": "12 Pt at 2.80 Å [cuboctahedron]", "Co": "12 Pt (8 at 2.77 and 4 at 2.80 Å) [cuboctahedron]", "Pt1": "8 Pt at 2.79 Å, 2 Hf at 2.80 Å and 2 Co at 2.80 Å [cuboctahedron]", "Pt2": "8 Pt (2 at 2.76, 4 at 2.79 and 2 at 2.83 Å), 2 Co at 2.77 Å and 2 Hf at 2.80 Å [cuboctahedron]"}, "shortest_distances_of_other_pairs_Å": {"Hf–Hf": 3.93, "Co–Co": 3.93, "Hf–Co": 3.95}, "lowest_mixture_of_other_formulas": [{"formula": "HfPt3", "space_group": "P6_3/mmc", "share_of_atoms": 0.4, "formation_energy_eV_per_atom": -1.15, "structure_is_from": "the Materials Project"}, {"formula": "CoPt2", "space_group": "I4/mmm", "share_of_atoms": 0.375, "formation_energy_eV_per_atom": -0.152, "structure_is_from": "Alexandria"}, {"formula": "HfPt8", "space_group": "I4/mmm", "share_of_atoms": 0.225, "formation_energy_eV_per_atom": -0.561, "structure_is_by_analogy": true}], "energy_above_that_mixture_meV_per_atom": 9}, "run_times": {"relaxation_and_ground_state": ["The learned potential PET-OMat, first guess at the structure, which DFT may not use (8 atoms): 11 s on 4 vCPUs (AMD EPYC).", "Our DFT code, r²SCAN single point, 9 runs: from 11 s (8 atoms, 250 k-points, light settings) to 50 s (8 atoms, 700 k-points, spin-polarised) on 4 vCPUs (Intel Xeon), summing to 4.2 min.", "Our DFT code, r²SCAN single point, 2 runs (16 atoms, spin-polarised, light settings): 12 s (160 k-points) and 12 s (192 k-points) on 16 vCPUs (AMD EPYC).", "Our DFT code, r²SCAN relaxation, 2 runs (spin-polarised): 15 s (8 atoms, 300 k-points, 5 steps) and 27 s (16 atoms, 350 k-points, 4 steps) on 16 vCPUs.", "Our DFT code, r²SCAN single point (16 atoms, 5×5×5 k-mesh, spin-polarised, light settings): 38 s on 4 vCPUs (Intel Xeon).", "Our DFT code, r²SCAN single point, 2 runs (16 atoms, 350 k-points, spin-polarised): 24 to 82 s each on 16 vCPUs (AMD EPYC).", "Our DFT code, r²SCAN relaxation (16 atoms, 350 k-points, spin-polarised, 5 steps): 12 min on 16 vCPUs (Intel Xeon).", "Our DFT code, r²SCAN single point with band energies (8 atoms, 700 k-points, bands at 181 k-points, spin-polarised): 12 s on 16 vCPUs (AMD EPYC).", "Our DFT code, r²SCAN single point with density of states (8 atoms, 250 k-points, 2,000-point k-mesh for the density of states, spin-polarised): 17 s on 16 vCPUs (AMD EPYC).", "Our DFT code, r²SCAN+SOC single point with density of states (8 atoms, 250 k-points, 2,000-point k-mesh for the density of states): 91 s on 16 vCPUs (Intel Xeon).", "Together these used 4.9 vCPU-hours."]}}